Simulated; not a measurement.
{"formula": "YGeS3", "space_group": "P2_1/c", "property": "electric field gradients and quadrupole couplings", "method": {"name": "r²SCAN", "program": "dft", "known_error": "In our tests on 74 crystals, 83 quadrupole couplings of various elements lay typically 10% from the measured ones, and within 25% four times in five, though small ones can be far off."}, "notes": ["The gradients are for atoms at rest. Vzz is the tensor's principal value of largest size. A coupling is the size of eQVzz/h, for the isotope's tabulated quadrupole moment Q (Stone, IAEA, INDC(NDS)-0833, 2021). A site's number counts its element's sites in the structure's order.", "The remaining notes are on the crystal's structure and ground state.", "The gap in r²SCAN is typically 20 to 30% too narrow, by our tests."], "values": {"sites": {"Y": {"Vzz_1e21_V_per_m2": -6.44, "asymmetry": 0.8}, "Ge": {"Vzz_1e21_V_per_m2": -6.65, "asymmetry": 0.32, "isotope": "73Ge", "quadrupole_coupling_size_MHz": 31.5, "highest_NQR_line_MHz": 5.21}, "S1": {"Vzz_1e21_V_per_m2": 12.4, "asymmetry": 0.17, "Vzz_axis": "towards a neighbouring Ge", "isotope": "33S", "quadrupole_coupling_size_MHz": 20.8, "highest_NQR_line_MHz": 10.4}, "S2": {"Vzz_1e21_V_per_m2": 11.7, "asymmetry": 0.32, "Vzz_axis": "towards a neighbouring Ge", "isotope": "33S", "quadrupole_coupling_size_MHz": 19.6, "highest_NQR_line_MHz": 9.96}, "S3": {"Vzz_1e21_V_per_m2": 13.5, "asymmetry": 0.55, "Vzz_axis": "towards a neighbouring Ge", "isotope": "33S", "quadrupole_coupling_size_MHz": 22.7, "highest_NQR_line_MHz": 11.9}}}, "structure": {"cell": {"a": 6.556, "b": 7.114, "c": 11.423, "beta": 123.08}, "sites": [["Y", "4e", 0.2056, 0.1228, 0.2579], ["Ge", "4e", 0.1508, 0.6104, 0.0683], ["S", "4e", 0.0752, 0.1682, 0.9188], ["S", "4e", 0.277, 0.6977, 0.9326], ["S", "4e", 0.4275, 0.03, 0.7632]], "relaxed_in": "r²SCAN", "starting_structure": "a calculated one from the Alexandria database"}, "ground_state": {"method": "r²SCAN", "program": "dft", "energy_above_hull_meV_per_atom": 65, "magnetic_order": "none"}, "notes_on_the_results": {"notes": ["By Löwdin's projections, S1's p orbital along the axis of Vzz holds 1.32 electrons, and the two across it 1.67 each on average; S2's p orbital along the axis of Vzz holds 1.32 electrons, and the two across it 1.67 each on average; S3's p orbital along the axis of Vzz holds 1.31 electrons, and the two across it 1.68 each on average. These counts move charge from anions to cations, so they compare only between sites with like neighbours, and to about 0.03 electron. In our tests such counts followed large changes of a gradient, but not always those of about 10%."]}, "run_times": {"this_property": ["r²SCAN single point with electric field gradients (20 atoms, 96 k-points): 9 s on 16 vCPUs (AMD EPYC).", "r²SCAN single point (20 atoms, 96 k-points): 16 s on 16 vCPUs (AMD EPYC).", "Together these used 6.7 vCPU-minutes."]}}